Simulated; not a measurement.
{"formula": "Mg5HfIn6", "space_group": "Immm", "property": "electric field gradients and quadrupole couplings", "method": {"name": "r²SCAN", "program": "dft", "known_error": "In our tests on 74 crystals, 83 quadrupole couplings of various elements lay typically 10% from the measured ones, and within 25% four times in five, though small ones can be far off."}, "notes": ["The gradients are for atoms at rest. Vzz is the tensor's principal value of largest size. A coupling is the size of eQVzz/h, for the isotope's tabulated quadrupole moment Q (Stone, IAEA, INDC(NDS)-0833, 2021). A site's number counts its element's sites in the structure's order.", "Spin–orbit coupling is left out, which can move the gradients at and beside Hf and In. In our tests it moved some heavy elements' by next to nothing, and Bi's in Bi₂Se₃ by over half."], "caution": "Some of these results are doubtful; see the notes after them.", "structure": {"cell": {"a": 4.471, "b": 8.799, "c": 13.495}, "sites": [["Mg", "2a", 0, 0, 0], ["Mg", "4i", 0, 0, 0.3309], ["Mg", "4j", 0.5, 0, 0.1634], ["Hf", "2d", 0.5, 0, 0.5], ["In", "4h", 0, 0.2435, 0.5], ["In", "8l", 0, 0.2549, 0.1664]], "relaxed_in": "r²SCAN", "starting_structure": "a calculated one from the Alexandria database"}, "values": {"sites": {"Mg1": {"Vzz_1e21_V_per_m2": 0.56, "asymmetry": 0.05, "isotope": "25Mg", "quadrupole_coupling_size_MHz": 2.69, "highest_NQR_line_MHz": 0.806}, "Mg2": {"Vzz_1e21_V_per_m2": 0.75, "asymmetry": 0.4, "isotope": "25Mg", "quadrupole_coupling_size_MHz": 3.61, "highest_NQR_line_MHz": 1.05}, "Mg3": {"Vzz_1e21_V_per_m2": 0.24, "asymmetry": 0.99, "isotope": "25Mg", "quadrupole_coupling_size_MHz": 1.15, "highest_NQR_line_MHz": 0.305}, "Hf": {"Vzz_1e21_V_per_m2": 3.34, "asymmetry": 1.0, "isotope": "177Hf", "quadrupole_coupling_size_MHz": 272, "highest_NQR_line_MHz": 52.0}, "In1": {"Vzz_1e21_V_per_m2": 11.0, "asymmetry": 0.74, "Vzz_axis": "along c", "isotope": "115In", "quadrupole_coupling_size_MHz": 206, "highest_NQR_line_MHz": 32.7}, "In2": {"Vzz_1e21_V_per_m2": -10.3, "asymmetry": 0.02, "Vzz_axis": "at 54° to its shortest bond (to Mg)", "isotope": "115In", "quadrupole_coupling_size_MHz": 193, "highest_NQR_line_MHz": 32.1}}}, "ground_state": {"method": "r²SCAN", "program": "dft", "energy_above_hull_meV_per_atom": 27, "magnetic_order": "none"}, "notes_on_the_results": {"notes": ["By Löwdin's projections, In1's p orbital along the axis of Vzz holds 0.74 electrons, and the two across it 0.97 each on average; In2's p orbital along the axis of Vzz holds 1.08 electrons, and the two across it 0.85 each on average. These counts move charge from anions to cations, so they compare only between sites with like neighbours, and to about 0.03 electron. In our tests such counts followed large changes of a gradient, but not always those of about 10%.", "At Mg1, Mg2, Mg3 and Hf, a coarser mesh of k-points may change the gradient by up to a quarter, or by 0.04 × 10²¹ V/m² where it is small.", "Where the asymmetry is near 1, Vzz's sign and axis say little."]}, "run_times": {"this_property": ["r²SCAN single point with electric field gradients (12 atoms, 768 k-points): 18 s on 16 vCPUs (AMD EPYC).", "r²SCAN single point with electric field gradients (12 atoms, 324 k-points): 28 s on 4 vCPUs (AMD EPYC).", "r²SCAN single point (12 atoms, 324 k-points): 42 s on 4 vCPUs (AMD EPYC).", "Together these used 9.5 vCPU-minutes."]}}